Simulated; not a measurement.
{"formula": "LaZn", "space_group": "Pnma", "property": "Bader charges", "method": {"name": "r²SCAN, with Bader's analysis of the density", "program": "our DFT code", "known_error": "In our tests on over 100 crystals, our DFT code's and VASP's mean charges of an element differed by 0.01 e in the median, and by about 0.3 e at most, in perchlorates, where our DFT code's match a calculation with all the electrons."}, "notes": ["A Bader charge is not an oxidation state: in a salt it's usually smaller, and in an alloy it also counts how the atoms share the space.", "Our own script averages the atoms' charges, and gives any maximum of the density on a bond between two like atoms of a non-metal or metalloid to those atoms.", "Electrons between the atoms, as in an electride, count as an atom's unless the density has a maximum there."], "structure": {"cell": {"a": 8.82, "b": 4.474, "c": 5.505}, "sites": [["La", "4c", 0.1765, 0.25, 0.0696], ["Zn", "4c", 0.0209, 0.25, 0.5857]], "relaxed_in": "r²SCAN", "starting_structure": "a calculated one from the Alexandria database"}, "values": {"mean_charges_e": {"La": 1.08, "Zn": -1.08}, "mean_basin_volumes_Å3": {"La": 28.3, "Zn": 26.0}}, "ground_state": {"method": "r²SCAN", "program": "our DFT code", "energy_above_hull_meV_per_atom": 31, "magnetic_order": "none"}, "notes_on_the_results": {"notes": ["The remaining notes are on the crystal's structure and ground state.", "The crystal lies 31 meV per atom above another structure of this formula, a measured one (COD 9008827) in space group Pm-3m."]}, "run_times": {"this_property": ["Our DFT code, r²SCAN single point with Bader charges (8 atoms, 384 k-points): 49 s on 4 vCPUs (Intel Xeon)."]}}